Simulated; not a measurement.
{"formula": "Zn2BeCl6", "space_group": "C2/c", "property": "effective masses", "method": {"name": "r²SCAN+rVV10 without spin–orbit coupling or phonons, as the bare bands' conductivity masses, averaged over each edge's carriers at 300 K", "program": "The DFT code and BoltzTraP2 26.3.1", "known_error": "We have no test on bands as narrow as its holes', whose masses depend strongly on the functional, and whose real carriers often hop as small polarons, while in our tests the electrons' masses of 12 semiconductors were 8% off HSE06's."}, "notes": ["A carrier's mass is the harmonic mean over directions.", "The distance to the next band is the least at one k-point, among the states within 0.1 eV of the edge.", "Coordinates of k are in the reciprocal axes of the conventional cell.", "The remaining notes are on the crystal's structure and ground state.", "The gap of a halide in r²SCAN+rVV10 is typically 25 to 35% too narrow, by our tests."], "caution": "The crystal's structure or ground state is in some doubt; see the notes after the results.", "structure": {"cell": {"a": 12.278, "b": 12.932, "c": 5.98, "beta": 115.28}, "sites": [["Zn", "8f", 0.2112, 0.0858, 0.3943], ["Be", "4e", 0, 0.3029, 0.25], ["Cl", "8f", 0.0957, 0.3925, 0.5509], ["Cl", "8f", 0.1104, 0.2203, 0.1459], ["Cl", "8f", 0.1591, 0.0734, 0.7115]], "relaxed_in": "r²SCAN+rVV10", "starting_structure": "a calculated one from the Alexandria database"}, "values": {"electron_mass_mₑ": 0.52, "electron_masses_by_direction_mₑ": {"at 18° from [101]": 0.5, "across that direction": 0.53}, "electron_density_of_states_mass_mₑ": 0.51, "effective_density_of_conduction_states_at_300_K_per_cm3": 9.1e+18, "conduction_bottom_at": "Γ", "distance_to_the_next_conduction_band_eV": 0.49, "hole_mass_mₑ": 4.4, "hole_masses_by_direction_mₑ": {"at 3° from a": 3.4, "along b": 4.0, "at 3° from the normal to the ab plane": 7.1}, "hole_density_of_states_mass_mₑ": 5.1, "effective_density_of_valence_states_at_300_K_per_cm3": 2.9e+20, "valence_top_at": "zone-boundary point k = (0, 1, 0)", "distance_to_the_next_valence_band_eV": 0.0}, "ground_state": {"method": "r²SCAN+rVV10", "program": "dft", "energy_above_hull_meV_per_atom": 19, "magnetic_order": "none"}, "notes_on_the_results": {"notes": ["The remaining notes are on the crystal's structure and ground state.", "The crystal's relaxation moved far from the starting structure."]}, "run_times": {"this_property": ["r²SCAN+rVV10 single point with band energies, 5 runs (18 atoms, 24 k-points): from 10 s (bands at 46 k-points) to 52 s (bands at 277 k-points) on 16 vCPUs (Intel Xeon), summing to 2.3 min.", "r²SCAN+rVV10 single point with band energies (18 atoms, 24 k-points, bands at 1 k-point): 6 s on 4 vCPUs (AMD EPYC).", "BoltzTraP2, band interpolation and Boltzmann transport (18 atoms, 9 bands, 542 irreducible k-points): 5 s on 4 vCPUs (Intel Xeon).", "Together these used 38 vCPU-minutes."]}}